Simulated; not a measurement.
{"formula": "YMgInS4", "space_group": "Imma", "property": "point defect", "of": {"defect": "Li on Mg's site"}, "method": {"name": "DD-RSH-CAM supercell at one k-point, with the atoms held where r²SCAN left them after a search in PBEsol, and corrected for its size", "program": "VASP 6.6.1, with our DFT code for the band gap and the permittivities, and pydefect 0.10.1 for the correction", "known_error": "Four deep acceptors' levels were 0.4 to 1.2 eV deeper than measured."}, "notes": ["Charges from +3 to −1 were calculated, in a supercell of 56 atoms whose images lie 11.0 Å apart. There, at one mean-value k-point, away from Γ, VASP relaxed 18 defect structures with PBEsol, and then, with r²SCAN, the best at each charge that the defect held. A relaxation stops, often at its first step in the second functional, once it is predicted to gain under 4 meV more in the first or 8 meV in the second, and that gain is counted. One that runs out of steps may have up to 50 meV left. The size correction (after Kumagai and Oba) uses a static permittivity of 12.4 to 12.7 by axis.", "VASP then ran DD-RSH-CAM on four of the defect's structures and on the perfect cell, with the atoms held. Those are the states that were stable in r²SCAN or might become so, and the hybrid hasn't tested any other charge. The valence-band top is the perfect cell's highest level, moved by r²SCAN's step from its k-point to the true top, and the gap of 2.2 eV is DD-RSH-CAM's by our DFT code. DD-RSH-CAM's share of exact exchange falls from 100% at short range to 18% at long range, which is the inverse of the crystal's electronic permittivity, and is half way between at 0.4 Å.", "This Li has no valence electron left to give once the defect's charge is −1, so at +3 the further holes are on the host's atoms. Only the nearest neighbours are listed, so longer bonds may be left out.", "The remaining notes are on the crystal's structure and ground state.", "The gap in r²SCAN is typically 20 to 30% too narrow, by our tests."], "structure": {"cell": {"a": 7.718, "b": 7.772, "c": 10.917}, "sites": [["Y", "4a", 0, 0, 0], ["Mg", "4c", 0.25, 0.25, 0.25], ["In", "4e", 0, 0.25, 0.6317], ["S", "8h", 0, 0.0213, 0.2485], ["S", "8i", 0.2446, 0.25, 0.0089]], "relaxed_in": "r²SCAN", "starting_structure": "a calculated one from the Alexandria database"}, "values": {"host_band_gap_eV": 2.22, "stable_charges": [3, -1], "transition_levels": [{"charges": "+3/-1", "above_valence_band_eV": 0.91, "below_conduction_band_eV": 1.31}]}, "ground_state": {"method": "r²SCAN", "program": "our DFT code", "energy_above_hull_meV_per_atom": 28, "magnetic_order": "none"}, "notes_on_the_results": {"notes": ["As the Fermi level rises through the gap, the defect's charge goes from +3 to −1. (+3/−1) lies 0.91 eV above the valence-band top and 1.31 eV below the conduction-band bottom. It takes more than one electron at once (negative U), and there the charge +2 lies 1.13 eV higher by a hydrogen-like estimate, +1 lies 0.41 eV higher and 0 lies 0.21 eV higher.", "Counting from the valence-band top, the study from r²SCAN's energies, in HSE06's gap of 1.7 eV, has (+3/0) at 0.46 eV; (0/−1) at 0.61 eV. That puts (+3/0) 1.26 eV and (0/−1) 1.11 eV below HSE06's conduction-band bottom. That study's energy at a charge of 0 isn't plain r²SCAN's, whose self-interaction tends to spread a carrier. The trapped hole's energy is taken from its orbital, as calculated in the same structure without that carrier.", "At a charge of −1, it has 6 S at 2.61 to 2.70 Å, where Mg had 6 S at 2.63 Å. At a charge of +3, it has 4 S at 2.30 to 2.44 Å, where Mg had 6 S at 2.63 Å (of which 2 S are now 3.50 to 3.57 Å away), and lies 1.2 Å off the site, and one S atom has moved 2.1 Å towards the defect's site, and two S have formed a bond of 2.06 Å.", "With self-interaction taken out, the study in r²SCAN traps a hole 0.61 eV from the valence-band top, at a charge of 0. Methods can differ by half an eV or more on such a carrier, even on one structure."]}, "run_times": {"this_property": ["Our DFT code, r²SCAN DFPT permittivity and Born charges with their ground state (14 atoms, 4×4×4 k-mesh, 5×5×5 k-mesh for the density and further k-points of its own for the field's response): 59 s on 16 vCPUs (AMD EPYC).", "Our DFT code, RPA@r²SCAN dielectric matrix at one q-point with its ground state (14 atoms, 1 k-point, 1,366 empty bands, 150 eV screening cutoff): 19 s on 16 vCPUs (Intel Xeon).", "Our DFT code, DD-RSH-CAM single point (14 atoms, 48 k-points): 1.8 min on 16 vCPUs (Intel Xeon).", "Our DFT code, r²SCAN single point (14 atoms, 3×3×3 k-mesh): 11 s on 4 vCPUs (Intel Xeon).", "Our DFT code, HSE06 single point (14 atoms, 48 k-points): 53 s on 16 vCPUs (Intel Xeon).", "Our DFT code, r²SCAN single point with band energies (14 atoms, 4×4×4 k-mesh, bands at 4 k-points): 18 s on 4 vCPUs (Intel Xeon).", "Our DFT code, r²SCAN DFPT Γ-point phonons, permittivity and Born charges with their ground state (14 atoms, 4×4×4 k-mesh, 5×5×5 k-mesh for the density and further k-points of its own for the field's response): 68 s on 16 vCPUs (AMD EPYC).", "pydefect, finite-size charge corrections, 26 runs: 2 to 3 s each on 4 vCPUs, summing to 57 s.", "Its runs, timed or not, include those on the perfect crystal, and the semilocal search for the defect's structures."]}}